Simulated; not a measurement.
{"formula": "Ca3Ti2O7", "space_group": "Cmc2_1", "property": "point defect", "of": {"defect": "interstitial H"}, "method": {"name": "r²SCAN supercell at one k-point, searched from several starting structures in PBEsol, corrected for its size, and set against HSE06's band edges", "program": "VASP 6.6.1, with our DFT code for the band edges and the permittivity, and pydefect 0.10.1 for the correction", "known_error": "Hydrogen's levels were 0.07 eV from measured ones on average in eight semiconductors, though in wide gaps it came out deep where a shallow state is also seen; formation energies were 0.5 eV off for Schottky and Frenkel pairs, nearly all in halides, and a like calculation of neutral oxygen vacancies was 0.8 eV off."}, "notes": ["Charges from +1 to −1 were calculated, in a supercell of 96 atoms whose images lie 10.9 Å apart. There, at one mean-value k-point, away from Γ, VASP relaxed eleven defect structures with PBEsol, and then, with r²SCAN, the best at each charge that the defect held. A relaxation stops, often at its first step in the second functional, once it is predicted to gain under 4 meV more in the first or 8 meV in the second, and that gain is counted. One that runs out of steps may have up to 50 meV left. The size correction (after Kumagai and Oba) uses a static permittivity of 25 to 100 by axis.", "Only its likeliest places were calculated, so a lower one may have been missed. Only the nearest neighbours are listed, so longer bonds may be left out. In such a compound of Ti, HSE06's gap may be too wide as well as too narrow, and the levels' depths err with it. The edges' error also passes into the formation energies of charged states, and of those with a shallow or localised carrier.", "The remaining notes are on the crystal's structure and ground state.", "The gap in r²SCAN is typically 20 to 30% too narrow, by our tests."], "caution": "Some of these results are doubtful; see the notes after them.", "values": {"host_band_gap_eV": 4.06, "stable_charges": [1, -1], "transition_levels": [{"charges": "+1/-1", "above_valence_band_eV": 3.76, "below_conduction_band_eV": 0.3}], "formation_energy_with_fermi_level_at_valence_band_top_eV": {"+1": -1.98, "-1": 5.54}, "formation_energy_with_fermi_level_in_mid_gap_eV": 0.05, "growth_for_these_energies": {"favours_the_defect": "most", "chemical_potentials_from_elements_at_0_K_eV": {"H": -0.71}, "in_equilibrium_with": ["H₂ gas at 1000 K and 1 bar"]}}, "structure": {"cell": {"a": 19.385, "b": 5.406, "c": 5.451}, "sites": [["Ca", "4a", 0, 0.2462, 0], ["Ca", "8b", 0.1876, 0.2415, 0.0761], ["Ti", "8b", 0.0996, 0.2499, 0.5438], ["O", "4a", 0, 0.3215, 0.5516], ["O", "8b", 0.0843, 0.0388, 0.2446], ["O", "8b", 0.1121, 0.4601, 0.824], ["O", "8b", 0.1976, 0.1861, 0.5164]], "relaxed_in": "r²SCAN", "starting_structure": "a calculated one from the Materials Project"}, "ground_state": {"method": "r²SCAN", "program": "our DFT code", "energy_above_hull_meV_per_atom": 11, "magnetic_order": "none"}, "notes_on_the_results": {"notes": ["Aligned by the mean electrostatic potential, HSE06's valence-band top lies 0.70 eV below r²SCAN's, and its conduction-band bottom 0.47 eV above r²SCAN's, whose gap is 2.89 eV with the supercell's settings. Unless it is said below, a deep level stays put while those edges move, so its depth changes by that edge's shift.", "The level (+1/−1) takes more than one electron at once (negative U), and there the charge 0 lies 0.27 eV higher with its electron self-trapped (and its self-interaction taken out).", "At a charge of +1, it has 1 O at 0.98 Å. At a charge of −1, it has 4 Ca at 2.16 to 2.23 Å and 4 O at 2.37 to 2.62 Å.", "These further numbers aren't settled. The distortion that traps the electron costs 0.47 eV, so that its light would peak at 3.56 eV.", "With the Fermi level at the valence-band top, the formation energy is 2.05 eV at a charge of 0. By these runs that charge is never stable.", "H₂ is taken as no richer than at 1000 K and 1 bar, and all else is at 0 K. Steam and hydrogen's other gaseous compounds are counted only as solids at 0 K, so in a crystal that hydrogen reduces easily the true formation energy is higher. With the Fermi level less than 1.98 eV above the valence-band top its energy is below zero, so it would form until it had pushed the Fermi level back."]}, "run_times": {"this_property": ["Our DFT code, r²SCAN single point (24 atoms, 36 k-points): 16 s on 4 vCPUs (AMD EPYC).", "Our DFT code, HSE06 single point with band energies (24 atoms, 36 k-points, bands at 3 k-points): 1.9 min on 16 vCPUs (AMD EPYC).", "Our DFT code, r²SCAN single point with band energies (24 atoms, 72 k-points, bands at 4 k-points): 28 s on 4 vCPUs (AMD EPYC).", "Our DFT code, r²SCAN DFPT Γ-point phonons, permittivity and Born charges with their ground state (24 atoms, 75 k-points, further k-points of its own for the field's response): 2.0 min on 16 vCPUs (AMD EPYC).", "pydefect, finite-size charge corrections, 14 runs: 2 to 5 s each on 4 vCPUs, summing to 40 s.", "Its runs, timed or not, include those on the perfect crystal, and any on an element, but not those behind its hull of competing phases."]}}